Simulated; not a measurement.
{"formula": "Cd4Se3S", "space_group": "Pmn2_1", "property": "relaxed structure and formation energy", "method": {"name": "r²SCAN+rVV10", "program": "dft", "known_error": "On compounds with a large volume per atom in our tests, it missed measured formation enthalpies by 0.06 eV per atom and volumes by 1.7% on average. Its competing phases and elements may have used any of our builds. Put on one zero, their energies agreed within 0.13 meV per atom in nine of ten, but about one magnetic run in fifty ended in another state."}, "notes": ["A learned potential took the relaxation's first steps, and DFT finished it. No distortion of lower symmetry was looked for, except any that an order of spins or orbitals brings, so the crystal may be unstable against one.", "The hull is built from a list of measured and predicted phases of these elements, in the same method. Most of those were relaxed by a learned potential and then loosely by DFT, which in a few left the potential's cell as it was.", "A label such as Cd1 counts that element's sites, in the structure's order.", "The formation energy is relative to hcp Cd, trigonal Se and orthorhombic S₈.", "Our list of phases has no other structure of this formula, so none was compared.", "The gap in r²SCAN+rVV10 is typically 20 to 30% too narrow, by our tests."], "structure": {"cell": {"a": 8.544, "b": 7.399, "c": 6.966}, "sites": [["Cd", "2a", 0, 0.1551, 0], ["Cd", "2a", 0, 0.83, 0.4846], ["Cd", "4b", 0.2437, 0.6707, 0.0009], ["Se", "2a", 0, 0.1633, 0.6203], ["Se", "4b", 0.2491, 0.3324, 0.1211], ["S", "2a", 0, 0.8316, 0.1202]], "relaxed_in": "r²SCAN+rVV10", "before_relaxation": {"source": "a calculated one from the Alexandria database", "space_group": "Pmn2_1", "cell": {"a": 8.673, "b": 7.503, "c": 7.07}, "sites": [["Cd", "2a", 0, 0.1551, 0], ["Cd", "2a", 0, 0.8301, 0.4845], ["Cd", "4b", 0.2436, 0.6705, 0.001], ["Se", "2a", 0, 0.1634, 0.6203], ["Se", "4b", 0.2492, 0.3321, 0.1212], ["S", "2a", 0, 0.8314, 0.1203]]}}, "values": {"formation_energy_eV_per_atom": -0.74, "energy_above_hull_meV_per_atom": 2, "cohesive_energy_eV_per_atom": 2.8, "band_gap_eV": 1.2, "gap_is_direct": true, "least_direct_gap_eV": 1.2, "density_g_per_cm3": 5.42, "volume_Å3_per_atom": 27.52, "magnetic_order": "none", "dimensions_of_bonding": 3, "is_polar": true, "nearest_neighbours_Å": {"Cd–S": 2.54, "Cd–Se": 2.64}, "neighbours": {"Cd1": "1 S at 2.54 Å and 3 Se (2 at 2.64 and 1 at 2.65 Å) [CdSSe₃ tetrahedron]", "Cd2": "1 S at 2.54 Å and 3 Se at 2.64 Å [CdSSe₃ tetrahedron]", "Cd3": "1 S at 2.54 Å and 3 Se (1 at 2.64 and 2 at 2.65 Å) [CdSSe₃ tetrahedron]", "Se1": "4 Cd (1 at 2.64 and 3 at 2.65 Å)", "Se2": "4 Cd (3 at 2.64 and 1 at 2.65 Å)", "S": "4 Cd at 2.54 Å"}, "lowest_mixture_of_other_formulas": [{"formula": "CdSe", "space_group": "P6_3mc", "share_of_atoms": 0.75, "formation_energy_eV_per_atom": -0.726, "structure_is_from": "the Materials Project"}, {"formula": "CdS", "space_group": "P6_3mc", "share_of_atoms": 0.25, "formation_energy_eV_per_atom": -0.786, "structure_is_from": "the Materials Project"}], "energy_above_that_mixture_meV_per_atom": 2}, "notes_on_the_results": {"notes": ["Through its 3 Se and 1 S, each Cd shares corners with 12 Cd (Cd–S/Se–Cd 108 to 112°).", "The relaxed crystal is itself among the listed phases, one from Alexandria.", "No moments survive from a start with parallel spins.", "The band gap is direct, at Γ."]}, "run_times": {"relaxation_and_ground_state": ["The learned potential PET-MAD, first guess at the structure, which DFT may not use (16 atoms): 15 s on 4 vCPUs (AMD EPYC).", "r²SCAN+rVV10 single point, 2 runs (16 atoms): 37 s (24 k-points, spin-polarised) and 75 s (96 k-points) on 4 vCPUs (Intel Xeon).", "r²SCAN+rVV10 relaxation (16 atoms, 24 k-points, 5 steps): 9 s on 16 vCPUs (AMD EPYC).", "r²SCAN+rVV10 single point with band energies (16 atoms, 24 k-points, bands at 54 k-points): 18 s on 16 vCPUs (AMD EPYC).", "r²SCAN+rVV10 single point with band energies (16 atoms, 24 k-points, bands at 4 k-points): 13 s on 4 vCPUs (AMD EPYC).", "Together these used 17 vCPU-minutes."]}}